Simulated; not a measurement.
{"formula": "MgZn4Co6O16", "space_group": "Cm", "property": "magnetic ground state among collinear orders", "method": {"name": "r²SCAN+U (U = 2.3 eV on Co)", "program": "dft", "known_error": "On oxides and halides with a U in our tests, it told rightly whether a magnet has a net moment or is an antiferromagnet in 158 of 184, missed measured ordered moments by 0.3 μB on average, and gave an order to 10 of 11 that really have none. Its competing phases and elements may have used any of our builds. Put on one zero, their energies agreed within 0.13 meV per atom in nine of ten, but about one magnetic run in fifty ended in another state."}, "notes": ["The moments are spins alone, and a site's is that within a sphere whose radius is about 0.4 of its atom's shortest bond.", "A label such as Co1 counts that element's sites, in the structure's order.", "In our tests on oxides, the gap in r²SCAN with a U missed measured ones by 0.5 eV on average, and was about as often too wide as too narrow."], "caution": "Some of these results are doubtful; see the notes after them.", "values": {"magnetic_order": "ferromagnetic", "kind_of_order_is_decided_in_this_method": false, "net_moment_μB_per_formula_unit": 4.0, "magnetisation_T": 0.17, "site_moments_μB": {"Co1": 1.0, "Co2": 0.79, "Co4": 0.8, "O2": 0.19, "O5": -0.18, "O6": -0.09, "O9": 0.2}, "list_of_orders": [{"order": "spins opposed in none of the Co2–Co4 pairs at 2.79 Å, none at 2.90 Å, all of the Co1–Co4 pairs at 4.75 Å and none at 5.23 Å", "energy_meV_per_magnetic_atom": -0.1}, {"order": "parallel spins", "energy_meV_per_magnetic_atom": 0}, {"order": "spins opposed in none of the Co2–Co4 pairs at 2.79 Å, none at 2.90 Å, all of the Co1–Co4 pairs at 4.75 Å and all at 5.23 Å", "energy_meV_per_magnetic_atom": 0.1}, {"order": "spins opposed in all of the Co2–Co4 pairs at 2.79 Å, all at 2.90 Å, all of the Co1–Co4 pairs at 4.75 Å and all at 5.23 Å", "energy_meV_per_magnetic_atom": 13.4}]}, "structure": {"cell": {"a": 9.798, "b": 5.76, "c": 10.543, "beta": 116.06}, "sites": [["Mg", "2a", -0.0012, 0, -0.0019], ["Zn", "2a", 0.0945, 0, 0.5274], ["Zn", "2a", 0.2844, 0, 0.93], ["Zn", "2a", 0.6009, 0, 0.1381], ["Zn", "2a", 0.7284, 0, 0.4385], ["Co", "2a", 0.1513, 0, 0.269], ["Co", "2a", 0.6965, 0, 0.7445], ["Co", "4b", 0.3924, 0.2464, 0.2531], ["Co", "4b", 0.4495, 0.2436, 0.7417], ["O", "2a", 0.0679, 0, 0.8475], ["O", "2a", 0.3293, 0, 0.6475], ["O", "2a", 0.3592, 0, 0.3548], ["O", "2a", 0.4084, 0, 0.1364], ["O", "2a", 0.5795, 0, 0.8476], ["O", "2a", 0.8177, 0, 0.6419], ["O", "2a", 0.8742, 0, 0.3638], ["O", "2a", 0.9345, 0, 0.1548], ["O", "4b", 0.0655, 0.2693, 0.6465], ["O", "4b", 0.1061, 0.2262, 0.3714], ["O", "4b", 0.1757, 0.2105, 0.142], ["O", "4b", 0.3458, 0.2751, 0.8571]], "relaxed_in": "r²SCAN+U (U = 2.3 eV on Co)", "starting_structure": "a calculated one from the Alexandria database"}, "ground_state": {"method": "r²SCAN+U", "program": "dft", "energy_above_hull_meV_per_atom": 132}, "notes_on_the_results": {"notes": ["By their coarse meshes of k-points, the list's energies can be several meV off.", "The magnetic order is undecided, since the lowest states are too close to rank with confidence. One of them has opposed spins and no net moment, and the values are for another.", "No state is clearly lower than this one, of those found from 28 collinear starts. The list's distances and energies, per magnetic atom, are from rougher runs with fewer k-points, on the structure relaxed from parallel spins. With the full k-points, and relaxed only where that promised a gain, the best other state lies 0.1 meV per magnetic atom lower. That is so slight that parallel spins are shown by convention. In the rougher runs, an opposed order at +1.6 meV per magnetic atom has a gap in r²SCAN+U that is 0.22 eV wider than parallel spins'. The list leaves out further states, from +0.2 up. The atoms that count as magnetic here are 2/3 of the Co.", "The electrons with a U may settle in several states, and this is the lowest that a search found in this cell. A run that starts from free atoms' orbitals, with high parallel spins, ends instead in a metal with moments of 2.9 μB. That lies 199 meV per atom above the lowest state that a search of the orbitals finds, with both on a starting guess that a learned potential had relaxed and DFT hadn't."]}}